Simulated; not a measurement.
{"formula": "CsCeAuTe3", "space_group": "Cmcm", "property": "Mössbauer parameters", "of": {"nucleus": "197Au"}, "method": {"name": "r²SCAN+rVV10", "program": "dft", "known_error": "Those of linear gold(I) were 11 to 38% too small, and those of square-planar gold(III) up to 1.9 mm/s off, most of all where the measured one is near zero."}, "notes": ["Spin–orbit coupling is left out, which can move the gradients at and beside Ce, Au and Te. In our tests it moved some heavy elements' by next to nothing, and Bi's in Bi₂Se₃ by over half.", "The remaining notes are on the crystal's structure and ground state.", "r²SCAN leaves the 4f electron of trivalent Ce at the Fermi level, which can make an insulator a metal. A partly filled 4f shell has several states in r²SCAN, and a calculation can end in one that is up to 0.1 eV per atom above the lowest.", "Without spin–orbit coupling, a narrow gap in r²SCAN+rVV10 of a compound of Sb, Te, Hg or Tl can be too wide as well as too narrow.", "With spin–orbit coupling a gap in r²SCAN+rVV10 is usually too narrow, so it needn't be nearer the real one than the gap without."], "caution": "The crystal's structure or ground state is in some doubt; see the notes after the results.", "values": {"sites": {"Au": {"isomer_shift_mm_per_s": null, "quadrupole_splitting_mm_per_s": -0.55, "Vzz_1e21_V_per_m2": -5.21, "asymmetry": 0.14, "Vzz_axis": "along c"}}}, "structure": {"cell": {"a": 4.434, "b": 16.699, "c": 11.461}, "sites": [["Cs", "4c", 0, 0.251, 0.25], ["Ce", "4a", 0, 0, 0], ["Au", "4c", 0, 0.5379, 0.25], ["Te", "4c", 0, 0.9354, 0.25], ["Te", "8f", 0, 0.3743, 0.5483]], "relaxed_in": "r²SCAN+rVV10", "starting_structure": "a guess, made by putting other elements into another crystal's structure, and relaxing or resizing it with learned potentials"}, "ground_state": {"method": "r²SCAN+rVV10", "program": "dft", "energy_above_hull_meV_per_atom": 1, "magnetic_order": "none"}, "notes_on_the_results": {"notes": ["The parameters are for atoms at rest. Velocities are for the γ ray of 77.3 keV. The splitting has the sign of eQVzz, for the ground level's tabulated quadrupole moment Q of +547 mb (Stone, IAEA, INDC(NDS)-0833, 2021).", "At Au the isomer shift comes out as −0.22 mm/s.", "By Löwdin's projections in the DFT code, Au's d orbitals hold 9.71 electrons, and dxy + dx²−y² − (dxz + dyz)/2 − dz² is +0.04, with z along the axis of Vzz. These counts move charge from anions to cations, so they compare only between sites with like neighbours, and to about 0.03 electron. A positive imbalance makes Vzz more positive, but uneven p orbitals, which aren't counted, often outweigh it.", "The isomer shift is against a source in Pt, from the density at the nucleus by a straight line that is fitted to the measured shifts of 12 sites. It misses those by nearly a fifth of their range, so the shift isn't given as a value.", "The remaining notes are on the crystal's structure and ground state.", "Its Ce comes out tetravalent, with no moment, which is doubtful in a compound without N, O, F or Cl: in our tests Ce was trivalent in all 30 such compounds that had a gap and a measured structure, though most of their formulas ask for that. So the real crystal, if it exists, may have moments on Ce, and then a narrower gap or none, whatever the method's usual error."]}, "run_times": {"this_property": ["r²SCAN+rVV10 single point with electric field gradients (12 atoms, 120 k-points): 28 s on 4 vCPUs (Intel Xeon).", "r²SCAN+rVV10 single point (12 atoms, 120 k-points): 1.8 min on 4 vCPUs (AMD EPYC).", "Together these used 9.1 vCPU-minutes."]}}